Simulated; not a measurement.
{"formula": "Cs3Ca2HgF9", "space_group": "P-3m1", "property": "Bader charges", "method": {"name": "r²SCAN, with Bader's analysis of the density", "program": "our DFT code", "known_error": "In our tests on over 100 crystals, our DFT code's and VASP's mean charges of an element differed by 0.01 e in the median, and by about 0.3 e at most, in perchlorates, where our DFT code's match a calculation with all the electrons."}, "notes": ["Sites are numbered by element in the order of the structure's list, and are given only where an element's atoms differ by 0.05 e or more.", "A Bader charge is not an oxidation state: in a salt it's usually smaller, and in an alloy it also counts how the atoms share the space.", "Our own script averages the atoms' charges, and gives any maximum of the density on a bond between two like atoms of a non-metal or metalloid to those atoms.", "The values leave out spin–orbit coupling.", "The remaining notes are on the crystal's structure and ground state.", "The gap of a halide in r²SCAN is typically 25 to 35% too narrow, by our tests.", "With spin–orbit coupling a gap in r²SCAN is usually too narrow, so it needn't be nearer the real one than the gap without."], "values": {"mean_charges_e": {"Cs": 0.91, "Ca": 1.67, "Hg": 1.31, "F": -0.82}, "charges_of_unlike_sites_e": {"F1": -0.86, "F2": -0.8}, "mean_basin_volumes_Å3": {"Cs": 32.9, "Ca": 11.4, "Hg": 17.6, "F": 15.7}}, "structure": {"cell": {"a": 6.417, "c": 7.868}, "sites": [["Cs", "1a", 0, 0, 0], ["Cs", "2d", "1/3", "2/3", 0.3387], ["Ca", "2d", "1/3", "2/3", 0.8386], ["Hg", "1b", 0, 0, 0.5], ["F", "3e", 0.5, 0, 0], ["F", "6i", 0.1693, 0.8307, 0.6706]], "relaxed_in": "r²SCAN", "starting_structure": "a calculated one from the Alexandria database"}, "ground_state": {"method": "r²SCAN", "program": "our DFT code", "energy_above_hull_meV_per_atom": 1, "magnetic_order": "none"}, "run_times": {"this_property": ["Our DFT code, r²SCAN single point with Bader charges (15 atoms, 144 k-points): 23 s on 4 vCPUs (Intel Xeon)."]}}